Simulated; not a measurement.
{"material": "amorphous SiO₂/largely crystalline HfO₂ with an oxide layer of 75% P and 25% La", "family": "dipole layers between amorphous silica and largely crystalline hafnia", "design": {"dopant": "La", "codopant": "P", "share": 75}, "added_cations_1e14_per_cm2": {"La": 1.81, "P": 5.44}, "method": "Learned potentials made this structure. NEP89 quenched the two films, and PET-MAD relaxed them, and then, with every mass set to 25 u, melted the middle of the stack at 5000 K, held it at 3200 K for 4.5 ps, cooled it to 1400 K in 9 ps and then to 100 K, and relaxed it. r²SCAN at 500 eV (PAW, Γ point, dipole correction) then relaxed it for up to 12 steps, towards 0.12 eV/Å. Atoms tagged 0 stayed where the potentials put them, and those tagged 2 moved as one body. The undoped stacks' and crystalline oxides' values were calculated beforehand in the DFT code, with the same PAW files. A threshold shift is the vacuum step of a blank, which is the same stack with a layer of HfO₂, less this stack's. In trials with P alone, no chain of bonds joined the silica to the hafnia in 3 of 16 cells. The shift of such a cell is that of two separate faces with the oxide between them, and not of a bonded gate stack.", "check_against_measurements": "This method missed its check: for six elements, differences between mean shifts were 0.32 V off, where 0.25 was allowed and predicting no change gives 0.44. That supports a large change's direction, and not its size. The other quantities are unchecked. No measured shift was compared for P.", "limits": "There is no silicon channel, gate metal or fixed charge, and the layer was put at the interface by hand. The potentials have no explicit long-range electrostatics. PET-MAD's energies favour large dipoles more than r²SCAN's do, so it probably exaggerates differences between layers. The slab's free faces can set its gap. The melt's height is fixed by an assumed volume for each oxide, which the added thickness mostly repeats.", "note": "This is one small glass. Its step scatters from glass to glass by 0.6 to 1.2 V, depending on the layer, so only the mean of many is a prediction. A state's shares are as the DFT code divides it among the atoms, and another division would give other shares.", "zero_of_the_shifts": "The blank only adds HfO₂ to HfO₂, which should shift nothing, yet its vacuum step lies 0.26 ± 0.05 V from that of the stack with no layer, for an unknown cause. So the zero of these shifts is unsure by about that much, and those from the blank were mostly more negative than the measured ones.", "threshold_shift_of_all_cells_V": {"mean": -0.51, "standard_error": 0.103, "cells": 127, "mean_from_the_stack_with_no_layer": -0.246}, "r2SCAN": {"vacuum_step_hafnia_less_silica_eV": -1.293, "slab_gap_eV": 4.459, "highest_filled_state_shares": {"Si": 0.0, "O": 0.95, "Hf": 0.05, "La": 0.0, "P": 0.0}, "lowest_empty_state_shares": {"Si": 0.0, "O": 0.4, "Hf": 0.6, "La": 0.0, "P": 0.0}, "threshold_shift_V": -0.624, "largest_force_left_eV_per_angstrom": 0.112, "dopants": {"La": {"effective_coordination_number": 5.44, "oxygen_bond_angstrom": 2.384, "share_of_its_oxygens_on_Si": 0.08, "share_of_its_oxygens_on_Hf": 0.58}, "P": {"effective_coordination_number": 3.89, "oxygen_bond_angstrom": 1.533, "share_of_its_oxygens_on_Si": 0.0, "share_of_its_oxygens_on_Hf": 0.67}}, "Si_O_Si_bridges": 47, "oxygens_on_one_Si": 2, "O_O_bonds": 0}, "structure_from_the_learned_potentials": {"cell_angstrom": [10.5, 10.5, 30.0], "elements": "Si Si O O Si O Si O O O O O Si O O O Si O O O O Si O O Si O O O O O Si O O O O O O Si O O Si O O O Si O O O O O O Si O Si O O O Si O Si Si O Si Si Si Si Si O Si O Si O O O O Hf O Hf O O Hf O O Hf Hf Hf O Hf Hf O Hf O O O O O O O O Hf Hf O O O Hf Hf O Hf O O O O O Hf O O Hf Hf O O O Hf O O O O O Hf O O O Hf Hf O O O O Hf Hf Hf O O O O La O O O P O P O O O O P P O O La P O O O O O O P O O", "tags": "11101100101010010100111100111001100011101110011100100000011110100000011022212222111112112111122221212221221222112112221111211121112221221121212111111111111111111111111111", "positions_angstrom": [[9.804, 7.549, 11.528], [10.02, 4.679, 11.214], [9.492, 7.634, 9.938], [8.092, 8.083, 7.68], [0.217, 2.896, 8.979], [8.407, 7.653, 12.327], [3.524, 4.917, 7.706], [3.116, 3.634, 6.761], [1.936, 9.599, 10.323], [4.098, 6.416, 5.214], [4.08, 3.242, 11.298], [0.769, 2.7, 5.785], [1.449, 9.799, 11.889], [2.774, 8.664, 6.184], [2.64, 6.227, 7.347], [7.636, 1.438, 9.651], [5.498, 5.743, 5.846], [0.237, 4.328, 9.779], [1.29, 6.825, 5.258], [4.812, 10.078, 5.778], [4.375, 8.471, 10.161], [4.457, 4.635, 10.522], [0.02, 6.099, 11.802], [3.911, 0.55, 10.761], [6.309, 0.128, 5.972], [5.06, 5.32, 7.353], [5.746, 8.133, 12.428], [4.347, 6.042, 11.336], [3.429, 4.658, 9.28], [6.863, 2.955, 7.415], [2.055, 2.389, 6.741], [5.173, 2.054, 9.163], [2.62, 9.631, 12.94], [10.346, 6.828, 7.599], [1.585, 2.335, 8.299], [8.13, 5.674, 8.693], [0.821, 0.81, 12.233], [7.473, 0.977, 11.21], [6.071, 1.638, 11.708], [6.619, 6.899, 5.79], [10.229, 1.861, 11.696], [10.314, 1.801, 10.08], [6.585, 6.899, 10.343], [3.594, 10.123, 8.213], [2.75, 7.057, 5.953], [8.388, 4.815, 11.082], [6.017, 4.441, 10.058], [7.378, 9.879, 11.388], [6.418, 1.572, 5.213], [9.166, 7.465, 5.358], [8.712, 1.483, 12.104], [3.431, 10.082, 6.607], [10.021, 4.987, 5.848], [7.791, 7.989, 6.073], [2.642, 0.963, 6.243], [6.151, 4.342, 5.239], [6.517, 0.387, 7.557], [5.213, 7.418, 11.072], [0.226, 8.748, 12.038], [3.464, 9.785, 9.808], [4.796, 1.888, 10.729], [9.66, 3.036, 7.768], [7.28, 5.448, 10.056], [9.029, 7.041, 8.519], [10.364, 6.546, 5.988], [6.956, 3.012, 5.782], [6.589, 1.735, 8.443], [8.534, 3.008, 5.386], [9.867, 3.431, 6.193], [10.435, 3.42, 12.186], [7.249, 8.765, 12.575], [7.341, 9.453, 5.52], [6.051, 7.371, 24.781], [8.443, 9.12, 22.774], [3.243, 0.37, 24.729], [5.399, 3.837, 19.313], [5.722, 2.121, 22.97], [9.86, 0.367, 23.259], [6.05, 0.371, 24.781], [3.194, 9.122, 22.772], [0.433, 7.563, 19.088], [9.273, 3.814, 20.91], [1.433, 3.812, 17.444], [2.433, 1.888, 20.69], [0.382, 3.915, 19.112], [7.194, 9.12, 24.359], [1.972, 7.317, 20.287], [8.709, 1.853, 20.326], [4.609, 7.371, 23.254], [5.837, 5.799, 16.652], [3.201, 9.093, 20.635], [9.78, 3.024, 15.583], [3.955, 7.889, 16.998], [5.722, 5.62, 22.969], [3.193, 2.122, 22.772], [0.801, 0.367, 24.785], [3.193, 5.624, 22.772], [10.082, 7.545, 14.958], [8.491, 3.872, 24.733], [8.421, 5.755, 20.604], [1.946, 5.618, 24.359], [6.05, 3.872, 24.783], [0.471, 9.119, 22.971], [7.282, 7.48, 20.384], [7.196, 5.62, 24.36], [1.946, 2.118, 24.359], [6.93, 5.099, 19.501], [7.195, 2.12, 24.36], [0.801, 3.869, 24.787], [3.242, 3.87, 24.727], [0.494, 6.75, 17.175], [4.381, 7.353, 21.15], [8.443, 2.122, 22.775], [8.36, 8.445, 15.543], [1.857, 8.812, 18.111], [3.243, 7.371, 24.73], [9.858, 7.368, 23.26], [4.61, 3.872, 23.255], [1.849, 0.032, 20.562], [0.39, 2.093, 19.81], [4.313, 0.382, 21.209], [3.231, 5.653, 20.692], [0.471, 5.618, 22.973], [6.725, 2.356, 19.867], [1.884, 4.109, 20.434], [9.785, 7.477, 21.079], [0.47, 2.119, 22.974], [5.424, 0.657, 19.491], [4.528, 4.072, 21.168], [3.913, 2.155, 19.363], [0.802, 7.368, 24.784], [1.947, 9.117, 24.358], [9.859, 3.868, 23.26], [9.994, 5.776, 19.281], [8.492, 7.371, 24.734], [8.492, 0.369, 24.732], [7.109, 10.422, 20.251], [8.401, 9.072, 20.772], [4.61, 0.372, 23.256], [1.167, 3.78, 15.554], [5.721, 9.121, 22.969], [9.541, 0.292, 21.209], [8.443, 5.622, 22.774], [4.199, 5.49, 18.982], [3.479, 0.722, 14.305], [8.053, 6.872, 17.057], [1.884, 8.149, 15.644], [8.848, 0.877, 18.395], [0.803, 7.032, 15.711], [7.312, 6.756, 14.792], [5.954, 2.038, 16.557], [7.488, 9.386, 14.049], [9.746, 9.817, 16.501], [7.582, 2.169, 16.304], [4.553, 9.349, 19.191], [8.904, 10.019, 17.759], [7.2, 5.992, 16.108], [2.285, 2.55, 14.702], [5.773, 0.828, 17.453], [5.694, 7.309, 18.568], [2.779, 8.8, 16.866], [7.561, 9.382, 17.312], [5.568, 3.295, 17.306], [1.304, 5.752, 15.034], [9.477, 9.043, 18.9], [7.951, 4.595, 15.871], [3.049, 10.187, 16.342], [8.606, 3.317, 16.509], [9.014, 3.522, 17.94], [5.393, 1.859, 15.186]]}, "structure_after_r2SCAN": {"cell_angstrom": [10.5, 10.5, 30.0], "elements": "Si Si O O Si O Si O O O O O Si O O O Si O O O O Si O O Si O O O O O Si O O O O O O Si O O Si O O O Si O O O O O O Si O Si O O O Si O Si Si O Si Si Si Si Si O Si O Si O O O O Hf O Hf O O Hf O O Hf Hf Hf O Hf Hf O Hf O O O O O O O O Hf Hf O O O Hf Hf O Hf O O O O O Hf O O Hf Hf O O O Hf O O O O O Hf O O O Hf Hf O O O O Hf Hf Hf O O O O La O O O P O P O O O O P P O O La P O O O O O O P O O", "tags": "11101100101010010100111100111001100011101110011100100000011110100000011022212222111112112111122221212221221222112112221111211121112221221121212111111111111111111111111111", "positions_angstrom": [[9.753, 7.5, 11.535], [9.994, 4.635, 11.22], [9.474, 7.615, 9.944], [8.092, 8.083, 7.68], [0.213, 2.877, 8.981], [8.345, 7.575, 12.319], [3.524, 4.917, 7.706], [3.116, 3.634, 6.761], [1.904, 9.548, 10.279], [4.098, 6.416, 5.214], [4.068, 3.195, 11.281], [0.769, 2.7, 5.785], [1.404, 9.724, 11.839], [2.774, 8.664, 6.184], [2.64, 6.227, 7.347], [7.634, 1.403, 9.648], [5.498, 5.743, 5.846], [0.23, 4.299, 9.793], [1.29, 6.825, 5.258], [4.812, 10.078, 5.778], [4.341, 8.42, 10.114], [4.444, 4.586, 10.51], [-0.02, 6.06, 11.811], [3.898, 0.5, 10.752], [6.309, 0.128, 5.972], [5.06, 5.32, 7.353], [5.683, 8.083, 12.391], [4.316, 5.991, 11.318], [3.416, 4.626, 9.268], [6.863, 2.955, 7.415], [2.055, 2.389, 6.741], [5.168, 2.023, 9.164], [2.564, 9.472, 12.884], [10.346, 6.828, 7.599], [1.585, 2.335, 8.299], [8.13, 5.674, 8.693], [0.836, 0.754, 12.203], [7.464, 0.926, 11.203], [6.071, 1.6, 11.692], [6.619, 6.899, 5.79], [10.227, 1.805, 11.681], [10.312, 1.765, 10.066], [6.547, 6.863, 10.315], [3.594, 10.123, 8.213], [2.75, 7.057, 5.953], [8.365, 4.772, 11.063], [6.002, 4.407, 10.036], [7.353, 9.829, 11.411], [6.418, 1.572, 5.213], [9.166, 7.465, 5.358], [8.72, 1.4, 12.092], [3.431, 10.082, 6.607], [10.021, 4.987, 5.848], [7.791, 7.989, 6.073], [2.642, 0.963, 6.243], [6.151, 4.342, 5.239], [6.517, 0.387, 7.557], [5.166, 7.366, 11.036], [0.146, 8.727, 12.022], [3.442, 9.748, 9.795], [4.785, 1.838, 10.73], [9.66, 3.036, 7.768], [7.261, 5.419, 10.039], [9.029, 7.041, 8.519], [10.364, 6.546, 5.988], [6.956, 3.012, 5.782], [6.589, 1.735, 8.443], [8.534, 3.008, 5.386], [9.867, 3.431, 6.193], [10.401, 3.365, 12.184], [7.187, 8.689, 12.565], [7.341, 9.453, 5.52], [5.736, 6.966, 24.795], [8.128, 8.715, 22.788], [2.928, -0.035, 24.743], [5.078, 3.439, 19.329], [5.407, 1.716, 22.984], [9.545, -0.038, 23.273], [5.735, -0.034, 24.796], [2.879, 8.717, 22.786], [0.116, 7.188, 19.14], [8.941, 3.427, 20.914], [1.104, 3.471, 17.482], [2.123, 1.512, 20.697], [0.039, 3.524, 19.136], [6.88, 8.715, 24.373], [1.656, 6.91, 20.336], [8.388, 1.438, 20.376], [4.294, 6.966, 23.269], [5.474, 5.464, 16.513], [2.918, 8.699, 20.641], [9.49, 2.757, 15.536], [3.656, 7.572, 16.988], [5.407, 5.215, 22.983], [2.878, 1.717, 22.786], [0.486, -0.038, 24.799], [2.878, 5.219, 22.786], [9.801, 7.244, 14.953], [8.176, 3.467, 24.747], [8.099, 5.363, 20.606], [1.632, 5.213, 24.374], [5.735, 3.467, 24.797], [0.156, 8.714, 22.986], [6.987, 7.104, 20.368], [6.881, 5.215, 24.374], [1.631, 1.713, 24.374], [6.594, 4.729, 19.51], [6.88, 1.715, 24.374], [0.486, 3.464, 24.802], [2.927, 3.465, 24.742], [0.147, 6.456, 17.194], [4.073, 6.95, 21.159], [8.128, 1.717, 22.789], [8.09, 8.133, 15.561], [1.592, 8.42, 18.216], [2.928, 6.966, 24.745], [9.544, 6.963, 23.274], [4.295, 3.467, 23.269], [1.572, -0.349, 20.581], [0.067, 1.704, 19.836], [4.038, -0.025, 21.224], [2.914, 5.259, 20.704], [0.156, 5.214, 22.987], [6.412, 1.99, 19.878], [1.562, 3.717, 20.44], [9.476, 7.099, 21.095], [0.155, 1.714, 22.989], [5.138, 0.27, 19.508], [4.208, 3.666, 21.182], [3.616, 1.748, 19.373], [0.488, 6.963, 24.798], [1.632, 8.712, 24.373], [9.544, 3.463, 23.274], [9.676, 5.401, 19.296], [8.177, 6.966, 24.748], [8.177, -0.036, 24.746], [6.844, 10.108, 20.316], [8.088, 8.689, 20.789], [4.295, -0.033, 23.271], [0.867, 3.536, 15.591], [5.406, 8.716, 22.983], [9.262, -0.119, 21.23], [8.128, 5.218, 22.789], [3.871, 5.088, 18.987], [3.132, 0.444, 14.475], [7.664, 6.532, 17.034], [1.554, 7.908, 15.712], [8.571, 0.53, 18.421], [0.507, 6.754, 15.744], [7.034, 6.47, 14.733], [5.704, 1.689, 16.571], [7.368, 9.206, 14.087], [9.52, 9.478, 16.545], [7.314, 1.838, 16.277], [4.302, 8.948, 19.219], [8.65, 9.677, 17.78], [6.852, 5.677, 16.023], [2.012, 2.35, 14.738], [5.53, 0.486, 17.476], [5.379, 6.876, 18.552], [2.477, 8.485, 16.946], [7.308, 9.059, 17.311], [5.31, 2.948, 17.311], [1.065, 5.496, 15.08], [9.182, 8.683, 18.924], [7.613, 4.276, 15.814], [2.724, 9.905, 16.514], [8.307, 3.023, 16.461], [8.702, 3.22, 17.895], [5.119, 1.5, 15.209]]}, "run_times": ["melt and quench of 2 cells with the learned potential PET-MAD, 64 runs (170 atoms): 2,454 to 5,757 s each on 4 vCPUs (AMD EPYC, Intel Xeon).", "r²SCAN relaxation, 128 runs (170 atoms): 108 to 1,222 s each on 16 vCPUs (AMD EPYC, Intel Xeon).", "HSE06 single point, 4 runs (170 atoms): 408 to 921 s each on 16 vCPUs (AMD EPYC, Intel Xeon)."]}